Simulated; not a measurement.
{"formula": "Y2Ir12P7", "space_group": "P-3", "property": "electric field gradients and quadrupole couplings", "method": {"name": "r²SCAN", "program": "dft", "known_error": "These runs use's own PAW data, which differ from the ground state's."}, "notes": ["The gradients are for atoms at rest. Vzz is the tensor's principal value of largest size. A coupling is the size of eQVzz/h, for the isotope's tabulated quadrupole moment Q (Stone, IAEA, INDC(NDS)-0833, 2021). A site's number counts its element's sites in the structure's order.", "Spin–orbit coupling is left out, which can move the gradients at and beside Ir. In our tests it moved some heavy elements' by next to nothing, and Bi's in Bi₂Se₃ by over half."], "caution": "Some of these results are doubtful; see the notes after them.", "values": {"sites": {"Y": {"Vzz_1e21_V_per_m2": -0.83, "asymmetry": 0.0}, "Ir1": {"Vzz_1e21_V_per_m2": -5.72, "asymmetry": 0.78, "Vzz_axis": "at 53° to its shortest bond (to P)", "isotope": "191Ir", "quadrupole_coupling_size_MHz": 113, "highest_NQR_line_MHz": 61.8}, "Ir2": {"Vzz_1e21_V_per_m2": 5.61, "asymmetry": 0.48, "Vzz_axis": "at 67° to its shortest bond (to P)", "isotope": "191Ir", "quadrupole_coupling_size_MHz": 111, "highest_NQR_line_MHz": 57.5}, "P1": {"Vzz_1e21_V_per_m2": 4.93, "asymmetry": 0.0}, "P2": {"Vzz_1e21_V_per_m2": 4.58, "asymmetry": 0.16}}}, "structure": {"cell": {"a": 9.541, "c": 3.939}, "sites": [["Y", "2d", "1/3", "2/3", 0.251], ["Ir", "6g", 0.071, 0.4552, 0.7533], ["Ir", "6g", 0.1039, 0.2616, 0.2604], ["P", "1a", 0, 0, 0], ["P", "6g", 0.1252, 0.7171, 0.7442]], "relaxed_in": "r²SCAN", "starting_structure": "a calculated one from the Alexandria database"}, "ground_state": {"method": "r²SCAN", "program": "dft", "energy_above_hull_meV_per_atom": 29, "magnetic_order": "none"}, "notes_on_the_results": {"notes": ["By Löwdin's projections in the DFT code, Ir1's d orbitals hold 8.09 electrons, and dxy + dx²−y² − (dxz + dyz)/2 − dz² is +0.12, with z along the axis of Vzz; Ir2's d orbitals hold 8.09 electrons, and dxy + dx²−y² − (dxz + dyz)/2 − dz² is −0.02, with z along the axis of Vzz. These counts move charge from anions to cations, so they compare only between sites with like neighbours, and to about 0.03 electron. A positive imbalance makes Vzz more positive, but uneven p orbitals, which aren't counted, often outweigh it.", "The gradient at Ir1 and Ir2 is less sure than the known error says.", "At Y, P1 and P2, a coarser mesh of k-points may change the gradient by up to a quarter, or by 0.04 × 10²¹ V/m² where it is small."]}, "run_times": {"this_property": ["r²SCAN single point with electric field gradients (21 atoms, 784 k-points): 78 s on 16 vCPUs (Intel Xeon).", "r²SCAN single point with electric field gradients on a coarser k-mesh as a check (21 atoms, 375 k-points): 3.2 min on 4 vCPUs (Intel Xeon).", "r²SCAN single point (21 atoms, 375 k-points): 22 s on 16 vCPUs (AMD EPYC).", "Together these used 40 vCPU-minutes."]}}